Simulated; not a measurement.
{"formula": "PtS2", "space_group": "P-3m1", "property": "point defect", "of": {"defect": "As on S's site"}, "method": {"name": "DD-RSH-CAM supercell at one k-point, with the atoms held where r²SCAN+rVV10 left them after a search in PBEsol, and corrected for its size", "program": "VASP 6.6.1, with our DFT code for the band gap and the permittivities, our DFT code for the step to the valence-band top, and pydefect 0.10.1 for the correction", "known_error": "Four deep acceptors' levels were 0.4 to 1.2 eV deeper than measured. Any check of this hybrid's levels against measurement, here or in the notes, used r²SCAN's step from the supercell's highest filled level to the valence-band top. None was repeated with the hybrid's own step, which is used here. That step is calculated in our DFT code, and is taken to be the same in VASP."}, "notes": ["Charges from +1 to −1 were calculated, in a supercell of 54 atoms whose images lie 10.7 Å apart. There, at one mean-value k-point, away from Γ, VASP relaxed nine defect structures with PBEsol, and then, with r²SCAN+rVV10, the best at each charge that the defect held. A relaxation stops, often at its first step in the second functional, once it is predicted to gain under 4 meV more in the first or 8 meV in the second, and that gain is counted. One that runs out of steps may have up to 50 meV left. The size correction (after Kumagai and Oba) uses a static permittivity of 9.8 to 19.3 by axis.", "This method has missed carriers that trap themselves on low-spin Co in its oxides, so it may miss one on Pt here, and a level near a band edge may in truth be deeper.", "Only the nearest neighbours are listed, so longer bonds may be left out."], "caution": "Some of these results are doubtful; see the notes after them.", "values": {"host_band_gap_eV": 1.07, "stable_charges": [0, -1], "further_charges_may_be_stable": true, "transition_levels": [{"charges": "0/-1", "above_valence_band_eV": null, "below_conduction_band_eV": null}]}, "structure": {"cell": {"a": 3.552, "c": 5.128}, "sites": [["Pt", "1a", 0, 0, 0], ["S", "2d", "1/3", "2/3", 0.2391]], "relaxed_in": "r²SCAN+rVV10", "starting_structure": "a calculated one from the Open Quantum Materials Database"}, "ground_state": {"method": "r²SCAN+rVV10", "program": "our DFT code", "energy_above_hull_meV_per_atom": 0, "magnetic_order": "none"}, "notes_on_the_results": {"notes": ["VASP then ran DD-RSH-CAM on three of the defect's structures and on the perfect cell, with the atoms held. Those are the states that were stable in r²SCAN or might become so, and the hybrid hasn't tested any other charge. The valence-band top is the perfect cell's highest level, moved by DD-RSH-CAM's own step from its k-point to the true top, and the gap of 1.1 eV is DD-RSH-CAM's by our DFT code. These values leave out spin–orbit coupling, which widens the ground state's gap by 0.05 eV. The step from the perfect cell's highest filled level to the valence-band top is 0.23 eV, by two DD-RSH-CAM runs in our DFT code on r²SCAN+rVV10's structures: the perfect supercell at its one k-point, and the crystal's own cell on a k-mesh. Having only one k-point shifts that level, usually downwards through the exact exchange, and counting the step from it cancels that error. DD-RSH-CAM's share of exact exchange falls from 100% at short range to 7% at long range, which is the inverse of the crystal's electronic permittivity, and is half way between at 0.4 Å. Where a band edge is made of d levels whose shell isn't full, DD-RSH-CAM's gap can be far too wide: by 1 to 3 eV in the monoxides from MnO to NiO (Liu et al., 2020, J. Phys.: Condens. Matter 32, 015502). In our tests it is 0.7 eV too wide in TiO₂, whose shell is empty, and in LiCoO₂, whose cobalt has no moment, it is 6.5 eV where HSE06 gives 4.2.", "A carrier is widely spread in the hybrid. In so small a cell its exchange with itself and the size correction then make its level too deep, so that isn't settled. In our tests such acceptors came out 0.15 to 0.35 eV deeper than measured.", "A charge of +1 isn't counted, since its last carriers are probably the band's own, which only so small a cell holds near the defect.", "As the Fermi level rises through the gap, the defect's charge seems to go from +1 to 0, then −1. (+1/0) isn't settled, and came out 0.03 eV above the valence-band top and 1.04 eV below the conduction-band bottom. (0/−1) isn't settled, and came out 0.31 eV above the valence-band top and 0.77 eV below the conduction-band bottom.", "At a charge of −1, it has 3 Pt at 2.50 Å, where S had 3 Pt at 2.39 Å. At a charge of 0, with one unpaired electron and 38% of the atoms' spin on three S and one As, it has 3 Pt at 2.45 Å, where S had 3 Pt at 2.39 Å. At a charge of +1, it has 3 Pt at 2.45 Å, where S had 3 Pt at 2.39 Å.", "At a charge of +1 and 0 a carrier has a wide orbital, which in so small a cell gains up to 0.13 eV too much by exchange with itself, so it may be bound that much less.", "The remaining notes are on the crystal's structure and ground state.", "The crystal's relaxation began in space group C2/m with 3 atoms in the primitive cell, and ended within 0.03 Å of the higher symmetry of space group P-3m1.", "At its size, the gap in r²SCAN+rVV10 is typically 20 to 40% too narrow, by our tests, and can be under half the real one."]}, "run_times": {"this_property": ["Our DFT code, r²SCAN DFPT permittivity and Born charges with their ground state (3 atoms, 450 k-points, 1,323-point k-mesh for the density and further k-points of its own for the field's response): 23 s on 4 vCPUs (AMD EPYC).", "Our DFT code, RPA@r²SCAN dielectric matrix at one q-point with its ground state (3 atoms, 9 k-points, 503 empty bands, 150 eV screening cutoff): 5 s on 4 vCPUs (Intel Xeon).", "Our DFT code, DD-RSH-CAM single point, 2 runs (3 atoms, 288 k-points): 7 to 19 s each on 16 vCPUs.", "Our DFT code, DD-RSH-CAM's screened stand-in single point with band energies (3 atoms, 288 k-points, bands at 3 k-points): 14 s on 16 vCPUs (AMD EPYC).", "Our DFT code, r²SCAN single point, 2 runs (3 atoms): 4 s (240 k-points) and 8 s (864 k-points) on 4 vCPUs.", "Our DFT code, r²SCAN single point with band energies, 3 runs (3 atoms, 450 k-points): from 4 s (bands at 47 k-points) to 7 s (bands at 232 k-points) on 4 vCPUs, summing to 15 s.", "Our DFT code, HSE06 single point with band energies (3 atoms, 288 k-points, bands at 3 k-points): 12 s on 16 vCPUs (AMD EPYC).", "Our DFT code, HSE06 single point (3 atoms, 288 k-points): 9 s on 16 vCPUs (Intel Xeon).", "Our DFT code, r²SCAN single point with band energies (3 atoms, 384 k-points, bands at 4 k-points): 4 s on 4 vCPUs (Intel Xeon).", "Our DFT code, r²SCAN DFPT Γ-point phonons, permittivity and Born charges with their ground state (3 atoms, 450 k-points, 1,323-point k-mesh for the density and further k-points of its own for the field's response): 48 s on 4 vCPUs (Intel Xeon).", "pydefect, finite-size charge corrections, 10 runs: 2 to 3 s each on 4 vCPUs, summing to 21 s.", "Our DFT code, DD-RSH-CAM single point of the perfect supercell for the step to the valence-band top (54 atoms, 1 k-point): 20 s on 16 vCPUs (Intel Xeon).", "Our DFT code, DD-RSH-CAM single point with band edges for the step to the valence-band top (3 atoms, 320 k-points): 10 s on 16 vCPUs (Intel Xeon).", "Its runs, timed or not, include those on the perfect crystal, and the semilocal search for the defect's structures."]}}